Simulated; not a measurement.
{"formula": "BaPd2Zn2", "space_group": "Fddd", "property": "Bader charges", "method": {"name": "r²SCAN, with Bader's analysis of the density", "program": "our DFT code", "known_error": "In our tests on over 100 crystals, our DFT code's and VASP's mean charges of an element differed by 0.01 e in the median, and by about 0.3 e at most, in perchlorates, where our DFT code's match a calculation with all the electrons."}, "notes": ["A Bader charge is not an oxidation state: in a salt it's usually smaller, and in an alloy it also counts how the atoms share the space.", "Our own script averages the atoms' charges, and gives any maximum of the density on a bond between two like atoms of a non-metal or metalloid to those atoms.", "Electrons between the atoms, as in an electride, count as an atom's unless the density has a maximum there."], "values": {"mean_charges_e": {"Ba": 1.31, "Pd": -0.77, "Zn": 0.12}, "mean_basin_volumes_Å3": {"Ba": 27.3, "Pd": 24.1, "Zn": 18.2}}, "structure": {"origin_choice": 2, "cell": {"a": 5.945, "b": 10.306, "c": 14.63}, "sites": [["Ba", "8a", 0.125, 0.125, 0.125], ["Pd", "16g", 0.125, 0.125, 0.5005], ["Zn", "16f", 0.125, 0.455, 0.125]], "relaxed_in": "r²SCAN", "starting_structure": "a calculated one from the Alexandria database"}, "ground_state": {"method": "r²SCAN", "program": "our DFT code", "energy_above_hull_meV_per_atom": 34, "magnetic_order": "none"}, "run_times": {"this_property": ["Our DFT code, r²SCAN single point with Bader charges (10 atoms, 480 k-points): 39 s on 4 vCPUs (AMD EPYC)."]}}